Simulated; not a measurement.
{"formula": "MgI2", "space_group": "P-3m1", "property": "orbital make-up of the electronic states", "method": {"name": "r²SCAN+rVV10, with Löwdin's projections of the states", "program": "our DFT code", "known_error": "In our tests on 61 crystals, our DFT code and VASP agreed within 0.05 eV on a centre and 1 point on a share nine times in ten, but another choice of orbitals often changes a share by 10 to 60% of itself, and typically moves a centre by 0.1 eV, or by 0.3 for an early metal's d and 0.7 for a metal's p."}, "notes": ["Our DFT code projects the states on free atoms' orbitals, made orthogonal by Löwdin's method, and our own script averages over energy, so counts and shares are approximate.", "A shell's centre is the mean energy of the middle 80% of its filled states, over all its element's atoms, and its marks are the means around their 10% and 90% points. Its count includes its share of the bonds, so a formally empty shell has one too.", "Energies are from the valence-band top, and states are counted down to −17 eV. A shell may have gaps between its marks, so its centre is a mean and needn't be a level. Weight in a distant band can pull a mark far out, and the centre too.", "The shares of the highest filled and the lowest empty state are means over any states that are degenerate with them. Those within 0.3 eV can differ, since a flatter band nearby can outweigh that state.", "These states are calculated without spin–orbit coupling, which would split I 5p.", "The remaining notes are on the crystal's structure and ground state.", "The gap of a halide in r²SCAN+rVV10 is typically 25 to 35% too narrow, by our tests.", "With spin–orbit coupling a gap in r²SCAN+rVV10 is usually too narrow, so it needn't be nearer the real one than the gap without."], "caution": "Some of these results are doubtful; see the notes after them.", "values": {"filled_shells": {"I 5p": {"electrons_per_atom": 5.6, "centre_eV": -1.54, "lower_mark_eV": -3.2, "upper_mark_eV": -0.4}}, "shares_within_0.3_eV_of_the_valence_band_top_percent": {"I 5p": 99, "the rest": 1}, "shares_within_0.3_eV_of_the_conduction_band_bottom_percent": {"I 5p": 19, "the rest": 81}, "shares_of_the_highest_filled_state_percent": {"I 5p": 99, "the rest": 1}, "shares_of_the_lowest_empty_state_percent": {"I 5p": 19, "the rest": 81}}, "structure": {"cell": {"a": 4.154, "c": 6.881}, "sites": [["Mg", "1a", 0, 0, 0], ["I", "2d", "1/3", "2/3", 0.2425]], "relaxed_in": "r²SCAN+rVV10", "starting_structure": "a measured one from the Crystallography Open Database"}, "ground_state": {"method": "r²SCAN+rVV10", "program": "our DFT code", "energy_above_hull_meV_per_atom": 0, "magnetic_order": "none"}, "notes_on_the_results": {"notes": ["The rest of the states lies in shells that aren't named, such as most elements' outer s, or in no orbital, as between the atoms. At the conduction-band bottom it is so large that the named shells are a poor description. Most metals' empty p shells aren't projected on, so their neighbours' counts and shares take in part of that weight."]}, "run_times": {"this_property": ["Our DFT code, r²SCAN+rVV10 single point with density of states (3 atoms, 196 k-points, 2,048-point k-mesh for the density of states): 15 s on 4 vCPUs (AMD EPYC)."]}}